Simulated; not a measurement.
{"formula": "Tl3Y2CrS6", "space_group": "C2/m", "property": "effective masses", "method": {"name": "r²SCAN without spin–orbit coupling or phonons, as the bare bands' conductivity masses, averaged over each edge's carriers at 300 K", "program": "The DFT code and BoltzTraP2 26.3.1", "known_error": "We have no test on magnets, whose masses depend strongly on the functional."}, "notes": ["A carrier's mass is the harmonic mean over directions.", "The distance to the next band is the least at one k-point, among the states within 0.1 eV of the edge.", "Spin–orbit coupling on its heavy atoms can change the masses markedly.", "The moments are held in their order, which a real crystal may have lost at 300 K. Another order, even of nearly the same energy, can halve or double a heavy mass.", "The remaining notes are on the crystal's structure and ground state.", "r²SCAN can choose the wrong magnetic order, or give one to a crystal that really has none."], "caution": "The crystal's structure or ground state is in some doubt; see the notes after the results.", "structure": {"cell": {"a": 6.73, "b": 11.636, "c": 7.79, "beta": 106.61}, "sites": [["Tl", "2a", 0, 0, 0], ["Tl", "4g", 0, 0.3271, 0], ["Y", "4h", 0, 0.1665, 0.5], ["Cr", "2d", 0, 0.5, 0.5], ["S", "4i", 0.2588, 0, 0.6965], ["S", "8j", 0.2154, 0.3474, 0.688]], "relaxed_in": "r²SCAN", "starting_structure": "a calculated one from the Alexandria database"}, "values": {"electron_mass_mₑ": 2.3, "electron_masses_by_direction_mₑ": {"along c": 2.0, "along b": 2.2, "normal to the bc plane": 2.8}, "electron_density_of_states_mass_mₑ": 2.4, "effective_density_of_conduction_states_at_300_K_per_cm3": 9.5e+19, "distance_to_the_next_conduction_band_of_its_spin_eV": 0.12, "hole_mass_mₑ": 0.41, "hole_masses_by_direction_mₑ": {"normal to the ab plane": 0.21, "along a": 0.74, "along b": 0.77}, "hole_density_of_states_mass_mₑ": 0.47, "effective_density_of_valence_states_at_300_K_per_cm3": 8.2e+18, "distance_to_the_next_valence_band_of_its_spin_eV": 0.85}, "ground_state": {"method": "r²SCAN", "program": "dft", "energy_above_hull_meV_per_atom": 51, "magnetic_order": "antiferromagnetic"}, "notes_on_the_results": {"notes": ["The magnetic cell is twice as large as the crystal's primitive cell. That folds the bands, so the next band can be the same one, brought from another wavevector.", "The remaining notes are on the crystal's structure and ground state.", "Without a U, the gap in r²SCAN of a compound with moments on an open d shell can be several times too narrow."]}, "run_times": {"this_property": ["r²SCAN single point with band energies, 6 runs (24 atoms, 80 k-points, spin-polarised): from 56 s (bands at 30 k-points) to 3.6 min (bands at 320 k-points) on 16 vCPUs (Intel Xeon), summing to 12 min.", "BoltzTraP2, band interpolation and Boltzmann transport (24 atoms, 8 bands, 633 irreducible k-points): 15 s on 4 vCPUs (AMD EPYC).", "Together these used 3.3 vCPU-hours."]}}